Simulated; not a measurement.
{"formula": "GaAl7O12", "space_group": "R-3", "property": "point defect", "of": {"defect": "Mg on Ga's site"}, "method": {"name": "HSE06 supercell at one k-point, with the atoms relaxed from where r²SCAN left them after a search in PBEsol, and corrected for its size, with r²SCAN's changes of energy in a larger supercell of 160 atoms", "program": "VASP 6.6.1, with our DFT code for the band gap and the permittivities, and pydefect 0.10.1 for the correction", "known_error": "Only two deep acceptors' levels were checked, which were 0.06 and 0.13 eV deeper than measured; it binds localised holes less deeply than our study in r²SCAN, by up to 2 eV in the widest gaps; those tests had no larger supercell and no relaxation in the hybrid."}, "notes": ["Charges from +1 to −1 were calculated, in a supercell of 80 atoms whose images lie 9.6 Å apart. There, at one mean-value k-point, away from Γ, VASP relaxed 14 defect structures with PBEsol, and then, with r²SCAN, the best at each charge that the defect held. A relaxation stops, often at its first step in the second functional, once it is predicted to gain under 4 meV more in the first or 8 meV in the second, and that gain is counted. One that runs out of steps may have up to 50 meV left. The size correction (after Kumagai and Oba) uses a static permittivity of 9.6 to 12.0 by axis.", "This Mg has no valence electron left to give once the defect's charge is −1, so at +1 the further holes are on the host's atoms, some of which may have formed a new bond. Only the nearest neighbours are listed, so longer bonds may be left out.", "The remaining notes are on the crystal's structure and ground state.", "The gap in r²SCAN is typically 20 to 30% too narrow, by our tests."], "caution": "Some of these results are doubtful; see the notes after them.", "values": {"host_band_gap_eV": 7.45, "stable_charges": [1, 0, -1], "further_charges_may_be_stable": true, "transition_levels": [{"charges": "+1/0", "above_valence_band_eV": 0.39, "below_conduction_band_eV": 7.06}, {"charges": "0/-1", "above_valence_band_eV": 0.67, "below_conduction_band_eV": 6.78}], "capture_of_a_carrier": {"charge_before": 0, "captures": "electron", "zero_phonon_line_eV": 6.78, "relaxation_energy_eV": 1.36, "mean_phonon_energy_meV": 75, "huang_rhys_factor": 18.2, "classical_barrier_to_nonradiative_capture_eV": 5.38, "emission_peak_if_radiative_eV": 5.42, "emission_width_at_300_K_eV": 0.8}}, "structure": {"cell": {"a": 9.575, "c": 13.056}, "sites": [["Ga", "6c", 0, 0, 0.1435], ["Al", "6c", 0, 0, 0.3511], ["Al", "18f", 0.0017, 0.5011, 0.1475], ["Al", "18f", 0.0024, 0.5004, 0.3514], ["O", "18f", 0.0005, 0.347, 0.7513], ["O", "18f", 0.0025, 0.1565, 0.2523], ["O", "18f", 0.0138, 0.179, 0.5833], ["O", "18f", 0.0139, 0.8276, 0.0815]], "relaxed_in": "r²SCAN", "starting_structure": "an ordered model of a disordered alloy, made by putting other elements into a structure from the Materials Project or the Crystallography Open Database and relaxing it with the learned potential PET-OMat"}, "ground_state": {"method": "r²SCAN", "program": "our DFT code", "energy_above_hull_meV_per_atom": 8, "magnetic_order": "none"}, "notes_on_the_results": {"notes": ["VASP then relaxed the perfect cell and four of the defect's structures in HSE06, on the same lattice. The perfect cell's atoms moved by up to 0.01 Å, which gained 0.01 eV, and the defect's structures were given the same moves beforehand. The valence-band top is the perfect cell's highest level, moved by r²SCAN's step from its k-point to the true top. The gap of 7.45 eV is HSE06's by our DFT code on r²SCAN's structure, plus the 0.05 eV by which relaxing widened it at the cell's k-point.", "With r²SCAN, VASP also relaxed the states that are stable or nearly so in a larger supercell, of 160 atoms whose images lie 11.9 Å apart, and corrected them likewise. That changed their energies by +0.01 eV at 0 and −0.02 eV at −1. HSE06 wasn't run in that cell, and its energies at those charges are given the same changes.", "As the Fermi level rises through the gap, the defect's charge goes from +1 to 0, then −1. (+1/0) lies 0.39 eV above the valence-band top and 7.06 eV below the conduction-band bottom. (0/−1) lies 0.67 eV above the valence-band top and 6.78 eV below the conduction-band bottom.", "Counting from the valence-band top, the study from r²SCAN's energies, in HSE06's gap of 7.40 eV on r²SCAN's structure, has (0/−1) at 1.52 eV. That study's energy at a charge of 0 isn't plain r²SCAN's, whose self-interaction tends to spread a carrier. The trapped hole's energy is taken from its orbital, as calculated in the same structure without that carrier.", "At a charge of −1, it has 6 O at 1.96 to 2.10 Å, where Ga had 6 O at 1.89 to 2.05 Å. At a charge of 0, with one unpaired electron and 67% of the atoms' spin on one O, it has 6 O at 1.91 to 2.32 Å, where Ga had 6 O at 1.89 to 2.05 Å. At a charge of +1, it has 6 O at 1.87 to 2.21 Å, where Ga had 6 O at 1.89 to 2.05 Å, and one O atom has moved 0.8 Å off its site.", "The defect's own relaxation in HSE06 gained 0.03 eV at +1, 0.02 eV at 0 and 0.02 eV at −1. With self-interaction taken out, the study in r²SCAN traps a hole 1.52 eV from the valence-band top, at a charge of 0. Methods can differ by half an eV or more on such a carrier, even on one structure.", "At a charge of 0 the defect can capture an electron from the conduction-band bottom, which frees 6.78 eV. The atoms then move, by 1.5 amu^½ Å in mass-weighted distance, and give 1.36 eV to phonons, so the emission peaks at 5.42 eV. Of that relaxation, 0.42 eV is the correction for the cell's size, mostly for the ions' polarisation beyond it. The motion and its forces are only those within the cell. By the forces that set off that motion, the phonons' mean energy is 75 meV, and so the Huang–Rhys factor is 18. That makes the band 0.75 eV wide at half its height in the cold, and 0.80 eV at 300 K. The two states' parabolas cross 5.4 eV up, which is the classical barrier to capture without light. Any error in HSE06's gap passes into these energies. Stiff modes rule the phonons' mean energy, so the Huang–Rhys factor is a lower bound. In our one test, HSE06 put the emission of C in GaN 0.6 eV too low.", "No starting structure put a second hole into the first one's distortion, so a state with two may lie lower than any here, which would deepen its level or add one.", "In the study in r²SCAN, the last hole at a charge of +1 is bound hardly more deeply, if at all, than one that traps itself in the perfect crystal, which gains 0.85 eV with its self-interaction avoided. So it may belong or pass to the host, and that charge may not be stable. HSE06 often makes so wide a gap too narrow, by a few tenths of an eV or, in the widest, by over 2 eV, so levels may lie further from one edge or both than is given, and one just inside the true gap may be missed."]}, "run_times": {"this_property": ["Our DFT code, r²SCAN single point (40 atoms, 32 k-points): 21 s on 4 vCPUs (AMD EPYC 7R32).", "Our DFT code, HSE06 single point with band energies (40 atoms, 3×3×3 k-mesh, bands at 4 k-points): 71 s on 16 vCPUs (AMD EPYC 9R45).", "Our DFT code, r²SCAN single point with band energies (40 atoms, 54 k-points, bands at 4 k-points): 31 s on 4 vCPUs (AMD EPYC 7R43).", "Our DFT code, r²SCAN DFPT Γ-point phonons, permittivity and Born charges with their ground state (40 atoms, 32 k-points, further k-points of its own for the field's response): 69 s on 16 vCPUs (AMD EPYC).", "pydefect, finite-size charge corrections, 25 runs: 2 to 3 s each on 4 vCPUs, summing to 54 s.", "Its runs, timed or not, include those on the perfect crystal, and the semilocal search for the defect's structures."]}}